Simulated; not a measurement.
{"property": "binding energies and charge levels of a defect pair", "host": "monoclinic HfO₂", "formula": "HfO2", "space_group": "P2_1/c", "defect": "Ta on a site of Hf next to an interstitial H", "symbol": "Ta_Hf–H_i", "method": "The defects' values and the gaps are calculated by DFT, and not measured. The main ones are the hybrid HSE06's, with PBE0's and r²SCAN's beside them where those were obtained. The program is the DFT code, a plane-wave PAW code, at 420 eV, with one mean-value k-point in each supercell. In every functional the cell is held at r²SCAN's lattice, and the host's sites and the distances between them are r²SCAN's. At each charge r²SCAN relaxed many starts in the small cell (sites, bonds made or broken, spins and random moves), and the best of those in the main cell. HSE06 then relaxed the best few at the charges that might be stable, with further starts where a carrier might settle on one atom. PBE0, whose gap is wider, relaxed HSE06's lowest states again. Charged cells have Kumagai and Oba's correction (Phys. Rev. B 89, 195205), by our own code, with the static permittivity. Band edges are the perfect crystal's in the same functional, a hybrid's from a coarse mesh plus r²SCAN's change to a fine one, and they aren't shifted to the measured gap. As a check of the size, r²SCAN's lowest structures were relaxed again in the large cell. There is no spin–orbit coupling, dispersion term or vibrational energy. Each run's spin is collinear and fixed. Open shells with no net spin were tried only on dangling bonds in a covalent crystal, or where some moments had turned over by themselves. Holes on separate anions were mostly tried only with parallel spins, so their net spin is undecided.", "known_error": "Against 60 measured levels of pairs, most of them in Si and none a deep one in an oxide, this method's HSE06 missed by 0.09 eV on average and by at most 0.42, so close levels or spins may be in the wrong order, and 14 of the 60 came out metastable or at or beyond a band's edge. Against 18 measured binding energies HSE06 missed by 0.21 eV on average and by at most 0.74, nearly always binding too strongly. Other functionals' values weren't checked against measurements. Levels in wide-gap oxides and nitrides are probably less sure, since they move with the share of exact exchange. The large cell moved about 95% of r²SCAN's levels and bindings by 0.09 eV or less, though it tends to move a layered host's further. Searching 61 defects again, with three times the random moves, found a lower state in HSE06 for 5 of them, by 0.2 to 0.5 eV, and at 7 of 183 stable charges.", "definitions": "The two parts are nearest neighbours of their kinds of site, and an interstitial lies beside its partner or on an atom beside it. A binding energy is the separate parts' energy less the pair's, so it's positive where they attract. At a fixed charge the parts share it in the cheapest way that their counted states allow, which may leave a hole (h⁺) or an electron (e⁻) to the crystal. At a given Fermi level each has its own stable charge, and electrons come and go at that level. A neutral defect is the lowest of its neutral state and its charged ones with their carriers given to the crystal, at the band's edge or self-trapped. Each charge has the lowest sites, shape and spin that were found for it, so a level may join states on unlike sites. Levels are thermodynamic. Stable charges, structures and unlabelled values are HSE06's. A level at or just beyond an edge is of a localised state, and may lie inside the real gap, above all where HSE06's is too narrow. Another functional's values are for the same charges, from its own valence band, and may lie outside its own gap. They're left out where no such state was obtained in it, or its lowest isn't counted. A state isn't counted if a carrier has over 30% of its weight spread on the far half of the atoms, so shallow, hydrogen-like levels are missing, and such a donor or acceptor shows as charged across the gap. Nor is one in which the host breaks down at an extreme charge, by joining its anions with more holes than the parts bring or by further atoms leaving their sites, though most that have a milder charge's shape do count, as do most pairs with v_O at +2. Such states weren't searched in full. A state's energy is its cell's less the perfect cell's, with its electrons exchanged at the valence band's top and no reservoir for its atoms. Its nearest atoms are in Å from its middle. An atom's moment is the spin in its share of the cell, which can be a neighbour's dangling bond's. A small v is a vacancy.", "band_gap_eV": {"HSE06": 5.69, "PBE0": 6.45, "r2SCAN": 4.59}, "binding_energies": {"at_fixed_charge": [{"reaction": "Ta_Hf(+1) + H_i(+1) → Ta_Hf–H_i(+2)", "binding_eV": {"HSE06": -0.15, "PBE0": -0.15, "r2SCAN": -0.14, "r2SCAN_in_the_large_cell": -0.14}}, {"reaction": "Ta_Hf(+1) + H_i(-1) → Ta_Hf–H_i(0)", "binding_eV": {"HSE06": 0.65, "PBE0": 0.65, "r2SCAN": 0.63, "r2SCAN_in_the_large_cell": 0.63}}, {"reaction": "Ta_Hf(0) + H_i(-1) → Ta_Hf–H_i(-1)", "binding_eV": {"HSE06": 0.23, "PBE0": 0.23, "r2SCAN": 0.24, "r2SCAN_in_the_large_cell": 0.24}}, {"reaction": "Ta_Hf(-1) + H_i(-1) → Ta_Hf–H_i(-2)", "binding_eV": {"HSE06": -0.1, "PBE0": -0.1, "r2SCAN": -0.1, "r2SCAN_in_the_large_cell": -0.1}}], "by_fermi_level_in_HSE06": [{"fermi_level": "the host's own trapped hole's", "reaction": "Ta_Hf(+1) + H_i(+1) → Ta_Hf–H_i(+2)", "binding_eV": {"HSE06": -0.15}}, {"fermi_level": "mid-gap", "reaction": "Ta_Hf(+1) + H_i(+1) → Ta_Hf–H_i(+2)", "binding_eV": {"HSE06": -0.15}}, {"fermi_level": "the conduction band's bottom", "reaction": "Ta_Hf(-1) + H_i(-1) → Ta_Hf–H_i(-2)", "binding_eV": {"HSE06": -0.1}}], "between_neutral_defects_in_HSE06": {"binding_eV": {"HSE06": 2.54}, "with_their_carriers_in_the_crystal": []}}, "stable_charges_in_HSE06": [2, 0, -1, -2], "charge_transition_levels": [{"transition": "(+2/0)", "above_valence_band_eV": {"HSE06": 3.65, "PBE0": 4.04, "r2SCAN": 2.86, "r2SCAN_in_the_large_cell": 2.86}, "below_conduction_band_in_HSE06_eV": 2.03}, {"transition": "(0/-1)", "above_valence_band_eV": {"HSE06": 4.98, "PBE0": 5.37, "r2SCAN": 4.25, "r2SCAN_in_the_large_cell": 4.25}, "below_conduction_band_in_HSE06_eV": 0.71}, {"transition": "(-1/-2)", "above_valence_band_eV": {"HSE06": 5.5, "PBE0": 5.91, "r2SCAN": 4.69, "r2SCAN_in_the_large_cell": 4.69}, "below_conduction_band_in_HSE06_eV": 0.18}], "levels_of_metastable_charges_between": [{"transition": "(+2/+1)", "above_valence_band_eV": {"HSE06": 4.32, "r2SCAN": 3.64}, "below_conduction_band_in_HSE06_eV": 1.37}, {"transition": "(+1/0)", "above_valence_band_eV": {"HSE06": 2.99, "r2SCAN": 2.08}, "below_conduction_band_in_HSE06_eV": 2.7}], "parts_alone": {"Ta_Hf": {"stable_charges_in_HSE06": [1, 0, -1], "charge_transition_levels": [{"transition": "(+1/0)", "above_valence_band_eV": {"HSE06": 4.55, "PBE0": 4.95, "r2SCAN": 3.86, "r2SCAN_in_the_large_cell": 3.86}, "below_conduction_band_in_HSE06_eV": 1.13}, {"transition": "(0/-1)", "above_valence_band_eV": {"HSE06": 5.18, "PBE0": 5.58, "r2SCAN": 4.34, "r2SCAN_in_the_large_cell": 4.34}, "below_conduction_band_in_HSE06_eV": 0.51}]}, "H_i": {"stable_charges_in_HSE06": [1, -1], "charge_transition_levels": [{"transition": "(+1/-1)", "above_valence_band_eV": {"HSE06": 4.05, "PBE0": 4.44, "r2SCAN": 3.25, "r2SCAN_in_the_large_cell": 3.24}, "below_conduction_band_in_HSE06_eV": 1.63}], "levels_of_metastable_charges_between": [{"transition": "(+1/0)", "above_valence_band_eV": {"HSE06": 5.44, "r2SCAN": 4.51}, "below_conduction_band_in_HSE06_eV": 0.25}, {"transition": "(0/-1)", "above_valence_band_eV": {"HSE06": 2.67, "r2SCAN": 1.98}, "below_conduction_band_in_HSE06_eV": 3.02}]}}, "states": [{"method": "HSE06", "charge": 2, "stable_for_fermi_levels_eV": [0.0, 3.65], "net_spin_μB": 0, "structure": "One Ta lies on a 7-fold site of Hf, with 7 O at 1.94 to 2.20 Å. One H lies between the sites, with 1 O at 0.97 Å. Those two atoms are 2.98 Å apart.", "energy_eV": {"HSE06": 5769.286}, "of_which_Kumagai_Oba_correction_eV": 0.261, "nearest_atoms": ["Ta -0.58 -0.15 1.36", "H 0.58 0.15 -1.36", "O 0.96 -0.62 -1.83", "O 1.56 1.76 -0.98", "O 0.54 -1.57 0.67", "O 1.05 0.93 1.60", "O 0.13 -0.75 3.18", "O -1.17 1.27 -0.01", "O -2.10 -1.21 2.27", "O -1.62 1.38 2.53", "O -1.69 -1.15 -0.26", "O -0.78 1.42 -2.66", "Hf 2.91 0.36 -1.72", "Hf 0.27 -0.08 -3.94", "Hf -0.23 -2.38 -1.25", "O -1.23 -1.26 -2.89", "O 2.02 0.96 -3.58", "Hf -0.13 2.93 -1.28", "Hf -2.39 0.30 -1.72"], "next_state_found": {"method": "HSE06", "higher_by_eV": {"HSE06": 0.05}, "net_spin_μB": 0, "structure": "One H lies between the sites, with 1 O at 0.97 Å. One Ta lies on a 7-fold site of Hf, with 7 O at 1.92 to 2.22 Å. Those two atoms are 2.86 Å apart."}}, {"method": "HSE06", "charge": 1, "stable_for_fermi_levels_eV": null, "net_spin_μB": 1, "structure": "One Ta lies on a 7-fold site of Hf, with 7 O at 2.05 to 2.18 Å and 1 H at 2.35 Å. One H lies between the sites, with 1 O at 0.98 Å. Those two atoms are 2.35 Å apart. Its largest moments, in μB, are 0.67 on Ta.", "energy_eV": {"HSE06": 5773.606}, "of_which_Kumagai_Oba_correction_eV": 0.042}, {"method": "HSE06", "charge": 0, "stable_for_fermi_levels_eV": [3.65, 4.98], "net_spin_μB": 0, "structure": "One Ta lies on a 7-fold site of Hf, with 1 H at 1.73 Å and 7 O at 1.96 to 2.28 Å. One H lies between the sites, with 1 Ta at 1.73 Å, 6 O at 2.12 to 2.43 Å and 1 Hf at 2.36 Å. Those two atoms are 1.73 Å apart.", "energy_eV": {"HSE06": 5776.593}, "of_which_Kumagai_Oba_correction_eV": 0, "nearest_atoms": ["Ta -0.37 -0.03 0.78", "H 0.37 0.03 -0.78", "O 1.25 1.04 1.12", "O 0.62 -1.73 0.37", "O -1.16 1.47 -0.47", "O 0.31 -0.65 2.71", "O 1.30 -0.81 -2.56", "O -1.96 -1.12 1.81", "O -1.63 -1.07 -0.72", "O -1.48 1.50 2.06", "Hf 0.02 -2.13 -1.67", "O 1.74 1.92 -1.46", "Hf 2.91 0.40 -2.19", "O -0.64 1.51 -3.11", "Hf -2.23 0.41 -2.15"], "next_state_found": {"method": "HSE06", "higher_by_eV": {"HSE06": 0.21}, "net_spin_μB": 0, "structure": "One Ta lies on a 7-fold site of Hf, with 1 H at 1.81 Å and 7 O at 1.96 to 2.35 Å. One H lies between the sites, with 1 Ta at 1.81 Å, 5 O at 2.06 to 2.40 Å and 2 Hf at 2.23 to 2.37 Å. Those two atoms are 1.81 Å apart."}}, {"method": "HSE06", "charge": -1, "stable_for_fermi_levels_eV": [4.98, 5.5], "net_spin_μB": 1, "structure": "One Ta lies on a 7-fold site of Hf, with 1 H at 1.80 Å and 7 O at 2.07 to 2.30 Å. One H lies between the sites, with 1 Ta at 1.80 Å, 6 O at 2.15 to 2.52 Å and 1 Hf at 2.18 Å. Those two atoms are 1.80 Å apart. Its largest moments, in μB, are 0.69 on Ta.", "energy_eV": {"HSE06": 5781.573}, "of_which_Kumagai_Oba_correction_eV": 0.144, "nearest_atoms": ["Ta -0.35 0.01 0.83", "H 0.35 -0.01 -0.83", "O 1.36 1.11 1.18", "O 0.72 -1.73 0.40", "O 0.35 -0.59 2.76", "O -1.07 1.57 -0.48", "O 1.42 -0.79 -2.56", "Hf 0.12 -2.04 -1.59", "O -1.95 -1.11 1.92", "O -1.63 -1.06 -0.68", "O -1.43 1.58 2.12", "O 1.81 1.96 -1.42", "Hf -2.14 0.45 -2.09", "O -0.56 1.56 -3.09", "Hf 2.98 0.45 -2.14"], "next_state_found": {"method": "HSE06", "higher_by_eV": {"HSE06": 0.08}, "net_spin_μB": 1, "structure": "One H lies between the sites, with 1 Ta at 1.86 Å, 1 Hf at 2.02 Å and 4 O at 2.10 to 2.26 Å. One Ta lies on a 7-fold site of Hf, with 1 H at 1.86 Å and 7 O at 2.06 to 2.35 Å. Those two atoms are 1.86 Å apart. Its largest moments, in μB, are 0.70 on Ta."}}, {"method": "HSE06", "charge": -2, "stable_for_fermi_levels_eV": [5.5, 5.69], "net_spin_μB": 2, "structure": "One Ta lies on a 7-fold site of Hf, with 7 O at 2.08 to 2.26 Å. One H lies between the sites, with 2 Hf at 1.99 to 2.02 Å and 4 O at 2.16 to 2.26 Å. Those two atoms are 3.18 Å apart. Its largest moments, in μB, are 1.26 on Ta.", "energy_eV": {"HSE06": 5787.078}, "of_which_Kumagai_Oba_correction_eV": 0.435, "nearest_atoms": ["Ta -0.17 -0.03 1.58", "H 0.17 0.03 -1.58", "Hf 0.20 1.96 -1.09", "Hf 0.66 -0.05 -3.54", "O -1.91 -1.15 1.31", "O -1.42 1.45 2.40", "O -1.17 0.84 -0.09", "O 2.01 1.04 -2.09", "O 1.39 -1.62 -2.27", "O 1.43 1.04 0.52", "O 0.44 -1.57 3.04", "O -0.45 1.61 -3.06", "O 0.98 1.01 3.22", "O 0.87 -1.63 0.37", "Hf 2.40 -0.48 -0.64", "O -1.49 -1.97 -1.30", "O -1.07 -1.11 -3.89"], "next_state_found": {"method": "HSE06", "higher_by_eV": {"HSE06": 0.13}, "net_spin_μB": 0, "structure": "One H lies between the sites, with 1 Ta at 1.82 Å, 1 Hf at 1.96 Å and 2 O at 2.13 to 2.21 Å. One Ta lies 0.46 Å from a 7-fold site of Hf, with 1 H at 1.82 Å, 7 O at 2.01 to 2.62 Å and 1 Hf at 2.78 Å. Those two atoms are 1.82 Å apart."}}, {"method": "HSE06", "charge": -3, "stable_for_fermi_levels_eV": null, "net_spin_μB": 1, "structure": "One Ta lies 0.57 Å from a 7-fold site of Hf, with 1 H at 1.81 Å, 7 O at 2.07 to 2.80 Å and 1 Hf at 2.66 Å. One H lies between the sites, with 1 Ta at 1.81 Å, 1 Hf at 1.93 Å and 2 O at 2.15 to 2.27 Å. Those two atoms are 1.81 Å apart. Of the host's other atoms, these have drawn together: O–Hf from 3.75 to 2.82 Å. Its largest moments, in μB, are 0.51 on Ta.", "energy_eV": {"HSE06": 5792.816}, "of_which_Kumagai_Oba_correction_eV": 0.931}, {"method": "HSE06", "charge": -4, "stable_for_fermi_levels_eV": null, "net_spin_μB": 0, "structure": "One Ta lies 0.63 Å from a 7-fold site of Hf, with 1 H at 1.80 Å, 5 O at 2.10 to 2.33 Å and 1 Hf at 2.59 Å. One H lies between the sites, with 1 Ta at 1.80 Å, 1 Hf at 1.92 Å and 2 O at 2.17 to 2.30 Å. Those two atoms are 1.80 Å apart. Of the host's other atoms, these have drawn together: O–Hf from 3.75 to 2.74 Å.", "energy_eV": {"HSE06": 5798.875}, "of_which_Kumagai_Oba_correction_eV": 1.6}], "search": {"charges_tried": [-6, -5, -4, -3, -2, -1, 0, 1, 2, 3], "r2SCAN_relaxations_in_the_small_cell": 592, "r2SCAN_relaxations_in_the_main_cell": 57, "HSE06_relaxations": 35}, "host_crystal": {"lattice": "relaxed in r²SCAN", "primitive_cell_Å": ["5.1140 0.0000 -0.0063", "0.0000 5.1815 0.0000", "-0.8642 0.0000 5.2243"], "atoms_Å": ["Hf 0.8923 0.2168 1.5230", "Hf 3.3574 4.9648 3.6950", "Hf 3.7896 2.8075 1.0828", "Hf 0.4602 2.3740 4.1351", "O -0.1845 3.8465 2.7241", "O 4.4343 1.3350 2.4938", "O 4.0022 1.2557 5.1060", "O 0.2476 3.9258 0.1120", "O 1.6318 0.8613 3.4243", "O 2.6180 4.3202 1.7937", "O 2.1859 3.4521 4.4058", "O 2.0639 1.7294 0.8121"], "static_permittivity_in_r2SCAN_xx_yy_zz": [19.8, 18.3, 15.0], "supercells": {"small": {"atoms": 96, "nearest_image_Å": 10.6}, "main": {"atoms": 144, "nearest_image_Å": 12.4, "matrix": [[-1, 2, -1], [1, 2, 1], [2, -1, -1]], "k_point": [0.23, -0.23, -0.208]}, "large": {"atoms": 288, "nearest_image_Å": 15.9}}}, "notes_on_the_results": {"notes_with_values_in_HSE06_unless_they_name_another_method": ["In HSE06 the host traps a hole by itself, 0.10 eV from the band's edge, so a further one that a defect holds no more than 0.05 eV deeper isn't counted."]}, "run_times": ["search of many r²SCAN relaxations, four at a time, in the small cell, 14 runs (96 to 97 atoms): 1,807 to 5,525 s each on 16 vCPUs (AMD EPYC, Intel Xeon).", "r²SCAN relaxation, in the main cell, 58 runs: 61 to 553 s each on 8 vCPUs (AMD EPYC, Intel Xeon).", "HSE06 band edges, in the primitive cell (12 atoms): 17 s on 32 vCPUs (AMD EPYC).", "r²SCAN band edges, in the primitive cell, 2 runs (12 atoms): 8 to 42 s each on 32 vCPUs (AMD EPYC).", "HSE06 relaxation, in the main cell, 36 runs: 7 to 35 s each on one H100.", "r²SCAN relaxation, in the large cell: 94 s on 32 vCPUs (AMD EPYC).", "r²SCAN relaxation, in the large cell, 5 runs: 7 to 19 s each on one H100.", "PBE0 relaxation, in the main cell, 6 runs: 7 to 18 s each on one H100.", "PBE0 band edges, in the primitive cell (12 atoms): 15 s on 32 vCPUs (AMD EPYC)."]}